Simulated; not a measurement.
{"fragment": "CCCC", "formula": "C4", "face": "Al₃Sc(111)", "about": "Part of a survey of atoms and small clusters of C, B, Si and P, some with N or O, which a precursor or co-reactant might leave in the thermal atomic layer deposition of Al3Sc on itself. The slab was cut from the crystal at rev-vdW-DF2's lattice (a = 4.094 Å), and is 7.3 Å thick, with its lowest 50% of atoms held and Al and Sc outermost. In rev-vdW-DF2 it had the lowest surface energy of 9 endings of 5 low-index faces that aren't polar, each in its smallest cell, at chemical potentials midway between those of the film's equilibria with its two neighbouring solids. In rev-vdW-DF2's tests of this slab with Cl, CO and an adatom, a finer k-mesh than the energies' moved an energy of adsorption by up to 0.03 eV (2.3%), a wider cell (where the site was the same) by 0.04 eV (2.8%), and more held layers by 0.11 eV (7.6%), where the percentages are of those energies' mean size.", "method": "Plane-wave PAW DFT. rev-vdW-DF2 made the structures and vibrations, from starts that learned potentials proposed, and r²SCAN+rVV10, optB88-vdW and RPBE are single points on those structures. optB88-vdW is close kin to rev-vdW-DF2, so their agreement shows little, and RPBE has no dispersion, so it binds large fragments too weakly. A star marks what is adsorbed. Each fragment is alone in its cell on a clean face, where a film that grows is crowded and rough. Energies are electronic, with no zero-point energy unless they say so. The slab is Al48Sc16, with its lowest 32 atoms held, in a cell of 1.16 nm² by 22.5 Å, with a dipole correction. Its k-mesh is 2×2 shifted for structures and 3×3 shifted for energies, which are extrapolated from a Gaussian smearing of 0.2 eV. Each energy had a search for lower electronic states. rev-vdW-DF2's also tested for a magnet, and the other methods have spin only where it found one. Free molecules and solids were relaxed in rev-vdW-DF2 too, in cells and meshes of their own, and each method has one cutoff for them and the slab. Atoms count as bonded within 1.22 times the sum of their covalent radii plus 0.1 Å, and hollows of different stacking aren't told apart. Wavenumbers are with the slab held still, so by the reduced mass the stretch of a bond to one of its atoms is too low, by up to about half where that atom is much the lighter.", "search": "The learned potential PET-MAD relaxed 112 starts, which were made by docking it at random sites. It then tried 64 changes to the lowest. Another learned potential relaxed 144 more starts. DFT relaxed 4 of the proposed structures.", "known_errors": ["Against 9 binding energies of H, O and small molecules on Ru, Rh and Ir, derived from measurements, the mean absolute error was 0.33 eV (29% of the mean size) in rev-vdW-DF2, 0.49 (43%) in r²SCAN+rVV10, 0.33 (29%) in optB88-vdW and 0.29 (25%) in RPBE. In rev-vdW-DF2, all of them were too strong. RPBE's error is mostly that of NH₃ and two alkanes, which it binds too weakly or not at all. In rev-vdW-DF2, 7 differences between them of over 0.2 eV (0.61 on average) were 25% off, and 100% had the right sign. So rev-vdW-DF2 missed our pass mark (0.2 eV and 25%, with differences under 50% off and 85% right in sign). Trends between faces are barely tested. No measured case had a halogen, a precursor or a large ligand, or was on Mo or a compound.", "No measured case had B, Si, P, a bare cluster or a C–C scission, and the error in an energy of formation grows with each atom.", "A random 75 early fragments were searched again, about three times as hard and from another seed. In rev-vdW-DF2 that found a state over 0.1 eV lower (3% of a mean formation energy) in 6 of them, by at most 0.8 eV. The larger ones among them had had about 50 to 65 starts on PET-MAD, where later ones have 112."], "first_starts_that_became_something_else_on_PET-MAD": {"cyclo[C(C)CC]*": 1, "[C]1[C]2[C][C]12*": 1, "star-C4*": 1}, "formation_energy_eV": {"reaction": "4 CH4(g) → CCCC* + 8 H2(g)", "rev-vdW-DF2": 6.94, "r²SCAN+rVV10": 7.75, "optB88-vdW": 6.75, "RPBE": 8.1, "range": "1.35 eV, 18% of their mean size (1.00 eV without RPBE)", "signs": "agree"}, "formation_energy_per_atom_eV": {"rev-vdW-DF2": 1.73, "r²SCAN+rVV10": 1.94, "optB88-vdW": 1.69, "RPBE": 2.02}, "in_rev-vdW-DF2": {"bonded": "C to 2 Al and 1 Sc (×2); C to 1 Sc (×2)", "bonds_to_the_slab_Å": {"C1–Al(s)": [2.03, 2.03], "C1–Sc(s)": [2.39], "C2–Sc(s)": [2.25], "C3–Sc(s)": [2.23], "C4–Al(s)": [2.02, 2.02], "C4–Sc(s)": [2.37]}, "own_bonds_Å": {"C1–C2": 1.35, "C2–C3": 1.29, "C3–C4": 1.34}, "bader_charge_e": -3.17, "bader_charges_e": {"C1": -1.28, "C2": -0.28, "C3": -0.3, "C4": -1.31}, "work_function_eV": {"clean": 4.43, "with_it": 4.67}, "d_band_centre_of_the_bonded_atoms_when_clean_eV": 1.95, "largest_move_of_a_slab_atom_Å": 0.22, "wavenumbers_cm-1": "200 261 315 348 390 429 435 476 585 994 1432 1763", "poses_and_their_eV_above_it_on_the_structures_mesh": [["C to 2 Al and 1 Sc (×2); C to 1 Sc (×2)", 0.0], ["C to 2 Al and 1 Sc (×2); C to 1 Sc (×2)", 0.06], ["C to 2 Al and 1 Sc (×2); C to 1 Al and 1 Sc; C to 1 Al", 0.22], ["C to 2 Al and 1 Sc (×2); C to 1 Al; C to 1 Al and 1 Sc", 0.29]], "structure_Å": "C1 0.00 0.00 1.36; C2 -1.05 -0.60 1.96; C3 -2.17 -1.24 1.92; C4 -3.18 -1.83 1.25; Sc(s) -1.56 -0.89 -0.21; Al(s) 1.38 -0.91 0.18; Al(s) -0.08 1.66 0.19; Al(s) -4.58 -0.93 0.10; Al(s) -3.09 -3.50 0.12"}, "run_times": ["a search for a fragment's poses with the learned potential PET-MAD (68 atoms): 423 s on 16 vCPUs (Intel Xeon).", "relaxations with a learned potential, and not DFT (68 atoms): 22 s on one shared H100.", "rev-vdW-DF2 relaxation of a slab, 5 runs (64 to 68 atoms): 17 to 52 s each on 16 vCPUs (AMD EPYC, Intel Xeon).", "rev-vdW-DF2 single point on a slab, with a search for lower electronic states, 3 runs (64 to 68 atoms): 12 to 440 s each on 16 vCPUs (AMD EPYC, Intel Xeon).", "r²SCAN+rVV10 single point on a slab, with a search for lower electronic states, 2 runs (64 to 68 atoms): 69 to 116 s each on 16 vCPUs (AMD EPYC, Intel Xeon).", "optB88-vdW single point on a slab, with a search for lower electronic states, 2 runs (64 to 68 atoms): 29 to 61 s each on 16 vCPUs (AMD EPYC, Intel Xeon).", "RPBE single point on a slab, with a search for lower electronic states, 2 runs (64 to 68 atoms): 20 to 25 s each on 16 vCPUs (AMD EPYC).", "rev-vdW-DF2 force constants of an adsorbate by finite differences in the DFT code (68 atoms): 368 s on 16 vCPUs (Intel Xeon)."]}